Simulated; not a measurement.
{"formula": "LaEuPd4Si4", "space_group": "P4/mmm", "property": "plasma frequency and Fermi velocity", "method": {"name": "r²SCAN", "program": "The DFT code and BoltzTraP2 26.3.1", "known_error": "In our tests on 28 metals, its plasma frequencies missed the measured ones by 13% in the median and were mostly too high, most of all in the magnets Fe and FeSn, at 1.7 and 2.6 times the measured."}, "notes": ["BoltzTraP2 interpolated the bands from 2584 irreducible k-points. The sums over the Fermi surface are at 300 K, without spin–orbit coupling. The plasma frequency is Drude's, unscreened. All electrons are taken to have one mean free path λ, which isn't calculated. Correlations that make electrons heavier are left out.", "These are the figures of the magnetic order that is given, and can change much with that order.", "The remaining notes are on the crystal's structure and ground state.", "r²SCAN puts Eu's filled 4f levels too high, which narrows the gap of a compound of divalent Eu or closes it, and its volume can be 5% too small. It also binds trivalent Eu too weakly, by about 0.6 eV for each Eu atom beyond its usual error, in our test against measurement.", "r²SCAN can choose the wrong magnetic order in a metal."], "structure": {"cell": {"a": 4.262, "c": 9.939}, "sites": [["La", "1a", 0, 0, 0], ["Eu", "1d", 0.5, 0.5, 0.5], ["Pd", "4i", 0, 0.5, 0.2522], ["Si", "2g", 0, 0, 0.3786], ["Si", "2h", 0.5, 0.5, 0.122]], "relaxed_in": "r²SCAN", "starting_structure": "a guess, made by putting other elements into another crystal's structure, and relaxing or resizing it with learned potentials"}, "values": {"plasma_frequency_eV": 3.73, "rms_fermi_velocity_1e5_m_per_s": 3.91, "resistivity_times_mean_free_path_1e-16_ohm_m2": 15.5, "lowest_plasma_frequency_eV": 3.68, "highest_plasma_frequency_eV": 3.82, "resistivity_times_mean_free_path_along_best_axis_1e-16_ohm_m2": 14.0, "resistivity_times_mean_free_path_along_worst_axis_1e-16_ohm_m2": 16.3}, "ground_state": {"method": "r²SCAN", "program": "dft", "energy_above_hull_meV_per_atom": 2, "magnetic_order": "antiferromagnetic"}, "notes_on_the_results": {"notes": ["The plasma frequency is 3.68 eV in the ab plane and 3.82 along c, with a root mean square of 3.73. On their own k-mesh, these sums have 0.63 states per eV and atom at the Fermi level.", "The resistivity times λ is 16.3 × 10⁻¹⁶ Ω m² in the ab plane and 14.0 along c, with a harmonic mean of 15.5."]}, "run_times": {"this_property": ["r²SCAN single point with band energies, 21 runs (20 atoms, 256 k-points, spin-polarised): from 33 s (bands at 30 k-points) to 4.5 min (bands at 320 k-points) on 16 vCPUs, summing to 38 min.", "BoltzTraP2, band interpolation and Boltzmann transport, 6 runs (20 atoms, 30 bands): from 6 s (30 irreducible k-points) to 81 s (2,584 irreducible k-points) on 4 vCPUs, summing to 2.2 min.", "Together these used 10 vCPU-hours."]}}